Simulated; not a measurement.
{"material": "monolayer ZrS₃ on Td-WTe₂", "family": "contacts to monolayer semiconductors", "design": {"channel": "ZrS3", "contact": "Td-WTe2", "face": null}, "system": "monolayer ZrS₃ on Td-WTe₂", "channel": "ZrS₃", "contact": "Td-WTe₂", "contact_structure": "Td, of 1T′ sheets", "contact_face": "(001)", "method": "One unstrained sheet on a slab of the contact, relaxed in r²SCAN+rVV10 by our DFT code, with 0.1 eV of Gaussian smearing, from a structure that the learned potential PET-MAD had chosen and relaxed. The free sheet's HSE06 band edges, with spin–orbit shifts from r²SCAN in VASP, are placed by the electrostatic potential at the sheet's innermost atoms. The values are the cells' weighted mean.", "check_against_measurements": {"summary": "Against published spectra of 18 monolayers on clean conductors (such as those of Bruix et al.), hole barriers were 0.20 eV off (root mean square, and 0.64 at worst), and the change from one channel to another 0.13 eV off, while three monolayer transistors' electron barriers (Xing et al. and Liu et al.) were 0.16 to 0.63 eV under the calculated ones. The change from one contact to another is much less sure: in those spectra it was 0.23 eV off, no better than predicting no change (0.20), and in devices, mostly of thicker flakes that were calculated as one sheet, it was 0.34 eV off against 0.42, a gain that rests on one laboratory's series, with only 5 of 14 large calculated changes measured at half their size or more. One more measured contact gave no result, as its relaxation didn't settle. A later comparison, with one spectrum each of MoSSe, WSSe, PtTe₂, phosphorene, arsenene and PbI₂ (such as that of Sakano et al.), was worse: their hole barriers were 0.38 eV off (0.73 for phosphorene), and a change of channel 0.41 eV, against 0.73 for predicting none. Beyond those, only the dichalcogenides of Mo and W, PtSe₂, InSe and GaSe were compared. The other properties, the metallic compounds and most of the other contacts weren't.", "properties": {"electron barrier": {"bar": "missed, with an error of 0.23 eV in a change of contact in spectra, against 0.20 for predicting no change, though it met the bar in devices and, over all the spectra, for a change of channel", "least_change_taken_as_resolved": "0.45 eV"}, "hole barrier": {"bar": "missed, with an error of 0.23 eV in a change of contact in spectra, against 0.20 for predicting no change, though it met the bar in devices and, over all the spectra, for a change of channel", "least_change_taken_as_resolved": "0.45 eV"}}, "failed": {"a barrier's change between two contacts, against spectra": "an error in a change of 0.23 eV, against a bar of 0.40 and 0.20 for predicting no change, though it beat that against devices"}}, "limits": "This is an ideal, clean and static contact to an undoped sheet, unlike a metal that is evaporated straight onto one. The free sheet's edges are moved rigidly, which leaves out the contact's screening of the gap and the mixing of their states. Barriers read from transistors can be far lower. Only pure Fe, Co and Ni have spin, and no charge density wave is looked for, though a contact's free top layer can relax into one. The sheet can shift one thin slab's work function by up to about 0.3 eV.", "definitions": "The electron barrier is the sheet's conduction edge less the Fermi level, and the hole barrier the Fermi level less its valence edge. The spacing is between the two facing planes of atoms. The work of separation parts the two without letting either relax.", "free_sheet": {"structure": "ZrSe₃ type", "lattice_A": [3.635, 5.155], "ionisation_energy_eV": 6.634, "electron_affinity_eV": 4.61}, "values": {"electron_barrier_eV": 0.225, "hole_barrier_eV": 1.799, "work_function_of_slab_underside_eV": 4.592, "vacuum_level_change_on_adding_sheet_eV": 0.249, "rigid_work_of_separation_J_per_m2": 0.275, "spacing_between_outer_planes_A": 3.371}, "cells": [{"contact_thickness": "2 layers", "contact_strains": [0.019, 0.0047], "area_A2": 112.42, "weight": 0.629, "values": {"electron_barrier_eV": 0.261, "hole_barrier_eV": 1.763, "work_function_of_slab_underside_eV": 4.725, "vacuum_level_change_on_adding_sheet_eV": 0.144, "rigid_work_of_separation_J_per_m2": 0.272, "spacing_between_outer_planes_A": 3.364}, "largest_force_eV_per_A": 0.009, "structure_from_learned_potential": {"cell_A": [[3.635, 5.155, 0.0], [-14.539, 10.31, 0.0], [0.0, 0.0, 34.805]], "symbols": ["Zr", "Zr", "S", "S", "S", "S", "S", "S", "Zr", "Zr", "S", "S", "S", "S", "S", "S", "Zr", "Zr", "S", "S", "S", "S", "S", "S", "Zr", "Zr", "S", "S", "S", "S", "S", "S", "Zr", "Zr", "S", "S", "S", "S", "S", "S", "Zr", "Zr", "S", "S", "S", "S", "S", "S", "Te", "Te", "Te", "Te", "Te", "Te", "Te", "Te", "Te", "Te", "W", "W", "W", "W", "W", "W", "W", "W", "W", "W", "Te", "Te", "Te", "Te", "Te", "Te", "Te", "Te", "Te", "Te", "Te", "Te", "Te", "Te", "Te", "Te", "Te", "Te", "Te", "Te", "W", "W", "W", "W", "W", "W", "W", "W", "W", "W", "Te", "Te", "Te", "Te", "Te", "Te", "Te", "Te", "Te", "Te"], "positions_A": [[-22.518, 22.75, 26.216], [-20.702, 25.334, 23.432], [-22.528, 24.28, 21.897], [-20.704, 23.78, 27.788], [-22.541, 26.348, 21.837], [-20.697, 26.867, 27.792], [-22.514, 25.328, 25.297], [-20.707, 27.906, 24.347], [-18.885, 17.596, 26.227], [-17.061, 20.166, 23.453], [-18.874, 19.148, 21.839], [-17.072, 18.627, 27.801], [-18.867, 21.216, 21.892], [-17.071, 21.716, 27.793], [-18.888, 20.169, 25.297], [-17.062, 22.749, 24.347], [-18.885, 22.749, 26.217], [-17.07, 25.325, 23.432], [-18.889, 24.295, 21.835], [-17.074, 23.782, 27.793], [-18.88, 26.363, 21.836], [-17.068, 26.87, 27.788], [-18.883, 25.327, 25.288], [-17.066, 27.905, 24.343], [-15.251, 17.595, 26.234], [-13.43, 20.172, 23.448], [-15.234, 19.134, 21.865], [-13.434, 18.624, 27.805], [-15.251, 21.201, 21.864], [-13.437, 21.716, 27.802], [-15.245, 20.172, 25.308], [-13.43, 22.748, 24.355], [-11.615, 12.437, 26.228], [-9.807, 15.024, 23.453], [-11.617, 14.004, 21.841], [-9.796, 13.468, 27.794], [-11.647, 16.072, 21.897], [-9.797, 16.556, 27.8], [-11.62, 15.014, 25.308], [-9.799, 17.595, 24.356], [-11.616, 17.592, 26.232], [-9.809, 20.17, 23.451], [-11.615, 19.138, 21.851], [-9.798, 18.621, 27.802], [-11.625, 21.206, 21.859], [-9.8, 21.713, 27.804], [-11.617, 20.17, 25.31], [-9.8, 22.748, 24.36], [0.208, 0.223, 18.449], [-2.778, 2.211, 18.42], [-5.717, 4.342, 18.472], [-8.58, 6.395, 18.413], [-11.498, 8.405, 18.307], [-11.11, 12.097, 17.799], [0.563, 3.806, 17.863], [-2.431, 5.867, 17.811], [-5.319, 7.958, 17.887], [-8.204, 9.984, 17.706], [-9.744, 14.196, 16.415], [2.055, 5.825, 16.479], [-1.002, 7.996, 16.515], [-3.865, 9.988, 16.464], [-6.664, 12.018, 16.404], [1.091, 1.548, 16.234], [-1.754, 3.522, 16.295], [-4.834, 5.708, 16.287], [-7.564, 7.654, 16.226], [-10.636, 9.834, 16.198], [2.507, 3.596, 14.85], [-0.358, 5.652, 15.016], [-3.308, 7.697, 14.936], [-6.171, 9.735, 14.869], [-9.108, 11.874, 14.925], [-12.396, 10.329, 14.229], [-0.739, 2.046, 14.283], [-3.612, 4.146, 14.396], [-6.554, 6.13, 14.244], [-9.415, 8.29, 14.303], [-10.571, 12.844, 11.133], [1.06, 4.596, 11.133], [-1.848, 6.658, 11.133], [-4.756, 8.72, 11.133], [-7.663, 10.782, 11.133], [0.676, 0.959, 10.507], [-2.232, 3.02, 10.507], [-5.14, 5.082, 10.507], [-8.047, 7.144, 10.507], [-10.955, 9.206, 10.507], [2.871, 4.072, 9.169], [-0.037, 6.134, 9.169], [-2.944, 8.196, 9.169], [-5.852, 10.258, 9.169], [-8.76, 12.32, 9.169], [-11.505, 11.519, 8.959], [0.126, 3.272, 8.959], [-2.782, 5.333, 8.959], [-5.69, 7.395, 8.959], [-8.597, 9.457, 8.959], [-12.944, 9.478, 7.606], [-1.313, 1.23, 7.606], [-4.221, 3.292, 7.606], [-7.129, 5.354, 7.606], [-10.036, 7.416, 7.606], [1.934, 2.743, 7.0], [-0.973, 4.805, 7.0], [-3.881, 6.867, 7.0], [-6.789, 8.929, 7.0], [-9.697, 10.991, 7.0]]}, "structure_after_dft": {"cell_A": [[3.635, 5.155, 0.0], [-14.539, 10.31, 0.0], [0.0, 0.0, 34.805]], "symbols": ["Zr", "Zr", "S", "S", "S", "S", "S", "S", "Zr", "Zr", "S", "S", "S", "S", "S", "S", "Zr", "Zr", "S", "S", "S", "S", "S", "S", "Zr", "Zr", "S", "S", "S", "S", "S", "S", "Zr", "Zr", "S", "S", "S", "S", "S", "S", "Zr", "Zr", "S", "S", "S", "S", "S", "S", "Te", "Te", "Te", "Te", "Te", "Te", "Te", "Te", "Te", "Te", "W", "W", "W", "W", "W", "W", "W", "W", "W", "W", "Te", "Te", "Te", "Te", "Te", "Te", "Te", "Te", "Te", "Te", "Te", "Te", "Te", "Te", "Te", "Te", "Te", "Te", "Te", "Te", "W", "W", "W", "W", "W", "W", "W", "W", "W", "W", "Te", "Te", "Te", "Te", "Te", "Te", "Te", "Te", "Te", "Te"], "positions_A": [[-22.518, 22.749, 26.086], [-20.698, 25.336, 23.319], [-22.531, 24.258, 21.841], [-20.7, 23.783, 27.655], [-22.534, 26.326, 21.713], [-20.695, 26.866, 27.662], [-22.513, 25.331, 25.2], [-20.711, 27.904, 24.223], [-18.884, 17.594, 26.094], [-17.059, 20.162, 23.34], [-18.878, 19.158, 21.72], [-17.068, 18.632, 27.662], [-18.856, 21.227, 21.813], [-17.07, 21.713, 27.658], [-18.89, 20.166, 25.194], [-17.06, 22.748, 24.219], [-18.883, 22.747, 26.084], [-17.068, 25.322, 23.314], [-18.896, 24.29, 21.731], [-17.07, 23.784, 27.66], [-18.872, 26.361, 21.721], [-17.066, 26.868, 27.654], [-18.882, 25.326, 25.185], [-17.066, 27.904, 24.217], [-15.251, 17.594, 26.096], [-13.427, 20.169, 23.325], [-15.242, 19.126, 21.773], [-13.434, 18.628, 27.665], [-15.251, 21.196, 21.75], [-13.433, 21.716, 27.667], [-15.242, 20.171, 25.202], [-13.432, 22.744, 24.223], [-11.616, 12.437, 26.102], [-9.805, 15.023, 23.345], [-11.608, 14.001, 21.738], [-9.793, 13.473, 27.663], [-11.636, 16.071, 21.803], [-9.801, 16.554, 27.666], [-11.624, 15.012, 25.207], [-9.796, 17.594, 24.227], [-11.618, 17.591, 26.096], [-9.808, 20.164, 23.331], [-11.616, 19.131, 21.746], [-9.801, 18.625, 27.669], [-11.616, 21.201, 21.742], [-9.8, 21.712, 27.666], [-11.618, 20.17, 25.201], [-9.8, 22.746, 24.227], [0.176, 0.183, 18.382], [-2.76, 2.246, 18.448], [-5.708, 4.324, 18.427], [-8.614, 6.393, 18.369], [-11.483, 8.44, 18.34], [-11.087, 12.084, 17.759], [0.543, 3.828, 17.82], [-2.393, 5.893, 17.85], [-5.314, 7.967, 17.805], [-8.204, 10.031, 17.752], [-9.657, 14.138, 16.405], [1.971, 5.893, 16.474], [-0.938, 7.946, 16.503], [-3.851, 10.007, 16.451], [-6.754, 12.072, 16.395], [1.086, 1.535, 16.222], [-1.828, 3.591, 16.281], [-4.742, 5.653, 16.268], [-7.65, 7.717, 16.209], [-10.55, 9.782, 16.181], [2.512, 3.602, 14.907], [-0.392, 5.648, 14.959], [-3.283, 7.693, 14.948], [-6.187, 9.759, 14.892], [-9.106, 11.839, 14.868], [-12.365, 10.334, 14.243], [-0.745, 2.079, 14.301], [-3.636, 4.117, 14.327], [-6.526, 6.174, 14.285], [-9.438, 8.255, 14.235], [-10.571, 12.844, 11.336], [1.06, 4.596, 11.336], [-1.848, 6.658, 11.336], [-4.756, 8.72, 11.336], [-7.663, 10.782, 11.336], [0.676, 0.959, 10.7], [-2.232, 3.02, 10.7], [-5.14, 5.082, 10.7], [-8.047, 7.144, 10.7], [-10.955, 9.206, 10.7], [2.871, 4.072, 9.383], [-0.037, 6.134, 9.383], [-2.944, 8.196, 9.383], [-5.852, 10.258, 9.383], [-8.76, 12.32, 9.383], [-11.505, 11.519, 9.166], [0.126, 3.272, 9.166], [-2.782, 5.333, 9.166], [-5.69, 7.395, 9.166], [-8.597, 9.457, 9.166], [-12.944, 9.478, 7.822], [-1.313, 1.23, 7.822], [-4.221, 3.292, 7.822], [-7.129, 5.354, 7.822], [-10.036, 7.416, 7.822], [1.934, 2.743, 7.216], [-0.973, 4.805, 7.216], [-3.881, 6.867, 7.216], [-6.789, 8.929, 7.216], [-9.697, 10.991, 7.216]]}}, {"contact_thickness": "2 layers", "contact_strains": [0.0048, -0.0449], "area_A2": 168.62, "weight": 0.371, "values": {"electron_barrier_eV": 0.165, "hole_barrier_eV": 1.859, "work_function_of_slab_underside_eV": 4.367, "vacuum_level_change_on_adding_sheet_eV": 0.427, "rigid_work_of_separation_J_per_m2": 0.28, "spacing_between_outer_planes_A": 3.383}, "largest_force_eV_per_A": 0.037, "structure_from_learned_potential": {"cell_A": [[3.635, 5.155, 0.0], [-21.808, 15.464, 0.0], [0.0, 0.0, 35.316]], "symbols": ["Zr", "Zr", "S", "S", "S", "S", "S", "S", "Zr", "Zr", "S", "S", "S", "S", "S", "S", "Zr", "Zr", "S", "S", "S", "S", "S", "S", "Zr", "Zr", "S", "S", "S", "S", "S", "S", "Zr", "Zr", "S", "S", "S", "S", "S", "S", "Zr", "Zr", "S", "S", "S", "S", "S", "S", "Zr", "Zr", "S", "S", "S", "S", "S", "S", "Zr", "Zr", "S", "S", "S", "S", "S", "S", "Zr", "Zr", "S", "S", "S", "S", "S", "S", "Te", "Te", "Te", "Te", "Te", "Te", "Te", "Te", "Te", "Te", "Te", "Te", "Te", "Te", "Te", "Te", "W", "W", "W", "W", "W", "W", "W", "W", "W", "W", "W", "W", "W", "W", "W", "W", "Te", "Te", "Te", "Te", "Te", "Te", "Te", "Te", "Te", "Te", "Te", "Te", "Te", "Te", "Te", "Te", "Te", "Te", "Te", "Te", "Te", "Te", "Te", "Te", "Te", "Te", "Te", "Te", "Te", "Te", "Te", "Te", "W", "W", "W", "W", "W", "W", "W", "W", "W", "W", "W", "W", "W", "W", "W", "W", "Te", "Te", "Te", "Te", "Te", "Te", "Te", "Te", "Te", "Te", "Te", "Te", "Te", "Te", "Te", "Te"], "positions_A": [[-35.1, 33.785, 26.744], [-33.29, 36.358, 23.964], [-35.099, 35.326, 22.362], [-33.284, 34.818, 28.315], [-35.107, 37.395, 22.37], [-33.284, 37.907, 28.315], [-35.101, 36.362, 25.818], [-33.284, 38.94, 24.871], [-31.462, 28.635, 26.742], [-29.644, 31.221, 23.961], [-31.444, 30.161, 22.414], [-29.646, 29.664, 28.314], [-31.483, 32.229, 22.357], [-29.644, 32.753, 28.313], [-31.46, 31.213, 25.82], [-29.648, 33.791, 24.869], [-31.463, 33.788, 26.746], [-29.648, 36.366, 23.969], [-31.454, 35.354, 22.349], [-29.646, 34.82, 28.314], [-31.486, 37.422, 22.424], [-29.648, 37.907, 28.314], [-31.467, 36.362, 25.82], [-29.644, 38.942, 24.871], [-27.829, 28.632, 26.741], [-26.02, 31.216, 23.954], [-27.832, 30.184, 22.36], [-26.011, 29.661, 28.309], [-27.837, 32.252, 22.36], [-26.012, 32.753, 28.312], [-27.827, 31.212, 25.815], [-26.009, 33.792, 24.867], [-24.194, 23.479, 26.726], [-22.379, 26.061, 23.939], [-24.212, 25.022, 22.382], [-22.38, 24.51, 28.298], [-24.21, 27.09, 22.358], [-22.373, 27.598, 28.299], [-24.189, 26.058, 25.804], [-22.38, 28.635, 24.855], [-24.194, 28.632, 26.734], [-22.384, 31.216, 23.961], [-24.204, 30.184, 22.363], [-22.377, 29.663, 28.3], [-24.201, 32.252, 22.378], [-22.374, 32.75, 28.306], [-24.2, 31.21, 25.812], [-22.381, 33.791, 24.862], [-20.562, 23.478, 26.726], [-18.746, 26.052, 23.943], [-20.567, 25.018, 22.344], [-18.751, 24.511, 28.302], [-20.557, 27.088, 22.344], [-18.744, 27.599, 28.296], [-20.561, 26.055, 25.796], [-18.744, 28.633, 24.851], [-16.926, 18.324, 26.744], [-15.107, 20.898, 23.958], [-16.913, 19.859, 22.374], [-15.11, 19.354, 28.316], [-16.931, 21.926, 22.369], [-15.112, 22.446, 28.312], [-16.92, 20.9, 25.818], [-15.106, 23.475, 24.865], [-16.927, 23.48, 26.738], [-15.103, 26.047, 23.964], [-16.919, 25.034, 22.345], [-15.114, 24.512, 28.311], [-16.907, 27.102, 22.41], [-15.113, 27.6, 28.302], [-16.93, 26.052, 25.807], [-15.103, 28.631, 24.858], [-0.25, -0.35, 18.924], [-2.975, 1.589, 18.879], [-5.672, 3.51, 18.872], [-8.393, 5.447, 18.914], [-11.15, 7.38, 18.928], [-13.881, 9.312, 18.884], [-16.571, 11.253, 18.872], [-19.304, 13.177, 18.924], [-18.86, 16.724, 18.343], [0.213, 3.201, 18.321], [-2.498, 5.14, 18.277], [-5.215, 7.066, 18.304], [-7.954, 8.992, 18.345], [-10.691, 10.93, 18.323], [-13.402, 12.874, 18.285], [-16.118, 14.798, 18.306], [-17.435, 18.751, 16.919], [1.65, 5.217, 16.89], [-1.076, 7.158, 16.853], [-3.805, 9.095, 16.881], [-6.53, 11.019, 16.917], [-9.253, 12.948, 16.895], [-11.98, 14.892, 16.858], [-14.709, 16.829, 16.885], [0.676, 0.947, 16.715], [-2.047, 2.883, 16.676], [-4.772, 4.821, 16.668], [-7.497, 6.751, 16.704], [-10.226, 8.678, 16.717], [-12.954, 10.616, 16.684], [-15.673, 12.555, 16.669], [-18.402, 14.482, 16.709], [2.104, 2.958, 15.3], [-0.615, 4.897, 15.263], [-3.355, 6.847, 15.255], [-6.087, 8.774, 15.289], [-8.8, 10.69, 15.302], [-11.52, 12.629, 15.269], [-14.258, 14.581, 15.258], [-16.99, 16.505, 15.294], [-20.162, 14.89, 14.71], [-1.064, 1.356, 14.688], [-3.79, 3.309, 14.659], [-6.534, 5.242, 14.677], [-9.26, 7.159, 14.707], [-11.969, 9.09, 14.694], [-14.693, 11.041, 14.662], [-17.439, 12.975, 14.681], [-17.931, 18.063, 11.216], [1.151, 4.532, 11.216], [-1.575, 6.465, 11.216], [-4.301, 8.398, 11.216], [-7.027, 10.331, 11.216], [-9.753, 12.264, 11.216], [-12.479, 14.197, 11.216], [-15.205, 16.13, 11.216], [0.676, 0.959, 10.627], [-2.05, 2.892, 10.627], [-4.776, 4.825, 10.627], [-7.502, 6.758, 10.627], [-10.228, 8.691, 10.627], [-12.954, 10.624, 10.627], [-15.68, 12.557, 10.627], [-18.406, 14.49, 10.627], [2.871, 4.072, 9.195], [0.145, 6.005, 9.195], [-2.581, 7.938, 9.195], [-5.307, 9.871, 9.195], [-8.033, 11.804, 9.195], [-10.759, 13.737, 9.195], [-13.485, 15.67, 9.195], [-16.211, 17.603, 9.195], [-18.865, 16.738, 9.016], [0.217, 3.207, 9.016], [-2.509, 5.14, 9.016], [-5.235, 7.073, 9.016], [-7.961, 9.006, 9.016], [-10.687, 10.939, 9.016], [-13.413, 12.872, 9.016], [-16.139, 14.805, 9.016], [-20.304, 14.697, 7.584], [-1.222, 1.166, 7.584], [-3.948, 3.099, 7.584], [-6.674, 5.032, 7.584], [-9.4, 6.965, 7.584], [-12.126, 8.898, 7.584], [-14.852, 10.831, 7.584], [-17.578, 12.764, 7.584], [1.934, 2.743, 7.0], [-0.792, 4.676, 7.0], [-3.518, 6.609, 7.0], [-6.244, 8.542, 7.0], [-8.97, 10.476, 7.0], [-11.696, 12.409, 7.0], [-14.422, 14.342, 7.0], [-17.148, 16.275, 7.0]]}, "structure_after_dft": {"cell_A": [[3.635, 5.155, 0.0], [-21.808, 15.464, 0.0], [0.0, 0.0, 35.316]], "symbols": ["Zr", "Zr", "S", "S", "S", "S", "S", "S", "Zr", "Zr", "S", "S", "S", "S", "S", "S", "Zr", "Zr", "S", "S", "S", "S", "S", "S", "Zr", "Zr", "S", "S", "S", "S", "S", "S", "Zr", "Zr", "S", "S", "S", "S", "S", "S", "Zr", "Zr", "S", "S", "S", "S", "S", "S", "Zr", "Zr", "S", "S", "S", "S", "S", "S", "Zr", "Zr", "S", "S", "S", "S", "S", "S", "Zr", "Zr", "S", "S", "S", "S", "S", "S", "Te", "Te", "Te", "Te", "Te", "Te", "Te", "Te", "Te", "Te", "Te", "Te", "Te", "Te", "Te", "Te", "W", "W", "W", "W", "W", "W", "W", "W", "W", "W", "W", "W", "W", "W", "W", "W", "Te", "Te", "Te", "Te", "Te", "Te", "Te", "Te", "Te", "Te", "Te", "Te", "Te", "Te", "Te", "Te", "Te", "Te", "Te", "Te", "Te", "Te", "Te", "Te", "Te", "Te", "Te", "Te", "Te", "Te", "Te", "Te", "W", "W", "W", "W", "W", "W", "W", "W", "W", "W", "W", "W", "W", "W", "W", "W", "Te", "Te", "Te", "Te", "Te", "Te", "Te", "Te", "Te", "Te", "Te", "Te", "Te", "Te", "Te", "Te"], "positions_A": [[-35.101, 33.787, 26.563], [-33.287, 36.355, 23.804], [-35.097, 35.323, 22.21], [-33.288, 34.824, 28.139], [-35.094, 37.393, 22.21], [-33.287, 37.91, 28.131], [-35.103, 36.364, 25.664], [-33.283, 38.94, 24.691], [-31.462, 28.637, 26.564], [-29.642, 31.226, 23.803], [-31.448, 30.146, 22.304], [-29.642, 29.67, 28.133], [-31.481, 32.214, 22.189], [-29.641, 32.755, 28.139], [-31.458, 31.218, 25.676], [-29.653, 33.792, 24.698], [-31.464, 33.79, 26.577], [-29.645, 36.367, 23.819], [-31.446, 35.356, 22.2], [-29.642, 34.826, 28.139], [-31.476, 37.426, 22.292], [-29.652, 37.909, 28.139], [-31.47, 36.362, 25.676], [-29.64, 38.942, 24.698], [-27.827, 28.635, 26.56], [-26.02, 31.218, 23.79], [-27.84, 30.181, 22.211], [-26.008, 29.667, 28.13], [-27.833, 32.252, 22.199], [-26.009, 32.754, 28.13], [-27.826, 31.215, 25.664], [-26.01, 33.794, 24.692], [-24.194, 23.482, 26.544], [-22.376, 26.066, 23.774], [-24.219, 25.01, 22.262], [-22.376, 24.515, 28.112], [-24.204, 27.08, 22.188], [-22.372, 27.6, 28.119], [-24.186, 26.062, 25.654], [-22.382, 28.637, 24.678], [-24.193, 28.635, 26.555], [-22.382, 31.221, 23.805], [-24.2, 30.181, 22.221], [-22.372, 29.67, 28.118], [-24.191, 32.253, 22.23], [-22.373, 32.751, 28.123], [-24.203, 31.214, 25.662], [-22.379, 33.796, 24.685], [-20.56, 23.48, 26.541], [-18.744, 26.053, 23.778], [-20.573, 25.02, 22.19], [-18.748, 24.516, 28.117], [-20.544, 27.091, 22.18], [-18.742, 27.6, 28.112], [-20.561, 26.059, 25.641], [-18.744, 28.636, 24.672], [-16.928, 18.325, 26.557], [-15.102, 20.899, 23.788], [-16.917, 19.853, 22.232], [-15.112, 19.361, 28.129], [-16.926, 21.924, 22.202], [-15.111, 22.448, 28.129], [-16.918, 20.902, 25.66], [-15.108, 23.474, 24.681], [-16.926, 23.481, 26.554], [-15.099, 26.047, 23.801], [-16.924, 25.05, 22.175], [-15.111, 24.519, 28.123], [-16.897, 27.119, 22.282], [-15.113, 27.6, 28.117], [-16.93, 26.052, 25.653], [-15.1, 28.634, 24.677], [-0.234, -0.313, 18.858], [-2.961, 1.623, 18.817], [-5.654, 3.544, 18.81], [-8.373, 5.481, 18.85], [-11.133, 7.421, 18.87], [-13.866, 9.352, 18.824], [-16.557, 11.284, 18.81], [-19.282, 13.214, 18.861], [-18.808, 16.811, 18.282], [0.262, 3.288, 18.261], [-2.448, 5.225, 18.223], [-5.161, 7.15, 18.245], [-7.899, 9.08, 18.284], [-10.64, 11.021, 18.266], [-13.352, 12.96, 18.231], [-16.066, 14.884, 18.248], [-17.392, 18.819, 16.86], [1.686, 5.284, 16.829], [-1.037, 7.221, 16.792], [-3.763, 9.159, 16.819], [-6.49, 11.091, 16.86], [-9.213, 13.017, 16.838], [-11.942, 14.954, 16.796], [-14.669, 16.894, 16.824], [0.714, 1.015, 16.68], [-2.008, 2.947, 16.643], [-4.733, 4.884, 16.633], [-7.455, 6.817, 16.67], [-10.186, 8.746, 16.686], [-12.916, 10.683, 16.65], [-15.633, 12.618, 16.636], [-18.361, 14.547, 16.674], [2.133, 3.007, 15.264], [-0.589, 4.943, 15.227], [-3.328, 6.893, 15.221], [-6.058, 8.826, 15.256], [-8.772, 10.742, 15.268], [-11.491, 12.676, 15.235], [-14.23, 14.627, 15.225], [-16.962, 16.555, 15.258], [-20.096, 14.995, 14.667], [-0.999, 1.459, 14.645], [-3.725, 3.411, 14.617], [-6.469, 5.348, 14.634], [-9.194, 7.266, 14.667], [-11.902, 9.195, 14.654], [-14.628, 11.143, 14.621], [-17.372, 13.079, 14.638], [-17.931, 18.063, 11.511], [1.151, 4.532, 11.511], [-1.575, 6.465, 11.511], [-4.301, 8.398, 11.511], [-7.027, 10.331, 11.511], [-9.753, 12.264, 11.511], [-12.479, 14.197, 11.511], [-15.205, 16.13, 11.511], [0.676, 0.959, 10.901], [-2.05, 2.892, 10.901], [-4.776, 4.825, 10.901], [-7.502, 6.758, 10.901], [-10.228, 8.691, 10.901], [-12.954, 10.624, 10.901], [-15.68, 12.557, 10.901], [-18.406, 14.49, 10.901], [2.871, 4.072, 9.497], [0.145, 6.005, 9.497], [-2.581, 7.938, 9.497], [-5.307, 9.871, 9.497], [-8.033, 11.804, 9.497], [-10.759, 13.737, 9.497], [-13.485, 15.67, 9.497], [-16.211, 17.603, 9.497], [-18.865, 16.738, 9.313], [0.217, 3.207, 9.313], [-2.509, 5.14, 9.313], [-5.235, 7.073, 9.313], [-7.961, 9.006, 9.313], [-10.687, 10.939, 9.313], [-13.413, 12.872, 9.313], [-16.139, 14.805, 9.313], [-20.304, 14.697, 7.902], [-1.222, 1.166, 7.902], [-3.948, 3.099, 7.902], [-6.674, 5.032, 7.902], [-9.4, 6.965, 7.902], [-12.126, 8.898, 7.902], [-14.852, 10.831, 7.902], [-17.578, 12.764, 7.902], [1.934, 2.743, 7.303], [-0.792, 4.676, 7.303], [-3.518, 6.609, 7.303], [-6.244, 8.542, 7.303], [-8.97, 10.476, 7.303], [-11.696, 12.409, 7.303], [-14.422, 14.342, 7.303], [-17.148, 16.275, 7.303]]}}], "notes_on_the_results": {"notes": ["in the slab's own method the sheet's conduction edge lies at +0.01 eV from the Fermi level, so with 0.1 eV of smearing electrons enter that band and hold the Fermi level there; the electron barrier uses HSE06's edge with its spin–orbit shift, which lies at +0.21 eV from that one"]}, "run_times": ["starting structure from the learned potential PET-MAD, 2 runs (108 to 168 atoms): 77 to 137 s each on 16 vCPUs (AMD EPYC).", "r²SCAN+rVV10 relaxation in our DFT code, 2 runs (108 to 168 atoms): 995 to 3,612 s each on 60 vCPUs (AMD EPYC, Intel Xeon).", "r²SCAN+rVV10 single point in our DFT code, 2 runs (108 to 168 atoms): 144 to 503 s each on 60 vCPUs (AMD EPYC, Intel Xeon).", "r²SCAN+rVV10 single points on the whole and its two parts in our DFT code (108 atoms): 178 s on 60 vCPUs (AMD EPYC).", "r²SCAN+rVV10 single points on the whole and its two parts in our DFT code (168 atoms): 1,717 s on 60 vCPUs (Intel Xeon)."]}